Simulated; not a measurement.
{"material": "amorphous SiO₂/largely crystalline HfO₂ with an oxide layer of 50% Eu and 50% Lu, at 10.9×10¹⁴ cations/cm²", "family": "thinner and thicker dipole layers between amorphous silica and largely crystalline hafnia", "design": {"dopant": "Eu", "codopant": "Lu", "share": 50, "cations": 12}, "added_cations_1e14_per_cm2": {"Eu": 5.44, "Lu": 5.44}, "method": "Learned potentials made this structure. NEP89 quenched the two films, and PET-MAD relaxed them, and then, with every mass set to 25 u, melted the middle of the stack at 5000 K, held it at 3200 K for 4.5 ps, cooled it to 1400 K in 9 ps and then to 100 K, and relaxed it. r²SCAN in VASP at 420 eV (PAW, Γ point, dipole correction) then relaxed it for up to 12 steps, towards 0.12 eV/Å. Atoms tagged 0 stayed where the potentials put them, and those tagged 2 moved as one body. A threshold shift is the vacuum step of a blank, which is the same stack with a layer of HfO₂, less this stack's. The learned potential is poor for open 4f shells, so it melted Y in place of Eu, and only the DFT relaxation tells the two apart. There Eu is trivalent, with its 4f electrons held in the core, so their levels are left out of the gap. Our DFT code has no PAW file of Eu, Gd or Yb with 4f in the core, so VASP calculated these cells. The undoped ones are our DFT code's. The blank's layer has as many cations as this one. What HSE06 adds to the blank is taken from a blank with eight. No cell was tested for whether bonds still join the silica to the hafnia.", "check_against_measurements": "At this dose the method failed its check. With La, Al and Y, mean shifts from the blank were 0.37 V off, where predicting no shift gives 0.29, though the three came out in the measured order. From the stack with no layer, which wasn't the check's zero, they were 0.20 V off. The measured values were interpolated or scaled from other doses, and the other elements and quantities are unchecked at this one. No measured shift was compared for Eu. No measured shift was compared for Lu.", "limits": "There is no silicon channel, gate metal or fixed charge, and the layer was put at the interface by hand. The potentials have no explicit long-range electrostatics. PET-MAD's energies favour large dipoles more than r²SCAN's do, so it probably exaggerates differences between layers. The slab's free faces can set its gap. The melt's height is fixed by an assumed volume for each oxide, which the added thickness mostly repeats.", "note": "This is one small glass. Its step scatters from glass to glass by 0.6 to 1.2 V, depending on the layer, so only the mean of many is a prediction. A state's shares are of its weight inside VASP's PAW spheres, and another division would give other shares.", "zero_of_the_shifts": "The blank only adds HfO₂ to HfO₂, which should shift nothing, yet its vacuum step lies 0.41 ± 0.05 V from that of the stack with no layer, for an unknown cause. So the zero of these shifts is unsure by about that much, and those from the blank were mostly more negative than the measured ones.", "threshold_shift_of_all_cells_V": {"mean": -0.545, "standard_error": 0.083, "cells": 128, "mean_from_the_stack_with_no_layer": -0.135}, "r2SCAN": {"vacuum_step_hafnia_less_silica_eV": -0.52, "slab_gap_eV": 4.157, "highest_filled_state_shares": {"Si": 0.0, "O": 0.78, "Hf": 0.01, "Lu": 0.07, "Eu": 0.14}, "lowest_empty_state_shares": {"Si": 0.0, "O": 0.16, "Hf": 0.84, "Lu": 0.0, "Eu": 0.0}, "threshold_shift_V": -1.233, "largest_force_left_eV_per_angstrom": 0.505, "dopants": {"Eu": {"effective_coordination_number": 5.57, "oxygen_bond_angstrom": 2.307, "share_of_its_oxygens_on_Si": 0.41, "share_of_its_oxygens_on_Hf": 0.45}, "Lu": {"effective_coordination_number": 5.67, "oxygen_bond_angstrom": 2.216, "share_of_its_oxygens_on_Si": 0.32, "share_of_its_oxygens_on_Hf": 0.48}}, "Si_O_Si_bridges": 42, "oxygens_on_one_Si": 12, "O_O_bonds": 0}, "structure_from_the_learned_potentials": {"cell_angstrom": [10.5, 10.5, 30.0], "elements": "Si O O O O O O O O O Si O Si O O Si Si Si O O O O Si O O O O O Si O O Si O O O Si Si O O O O O O O O Si O Si O O Si Si Si O Si Si Si Si O O Si O O Si O O O Si O O Si O O O Hf Hf Hf O O Hf Hf O O O O Hf O O O Hf O O Hf O O O Hf O O Hf Hf Hf O Hf O O O O Hf O Hf O O O Hf Hf O O O O Hf O Hf O Hf O O O O Hf O O O O O O O Hf O O O O Hf Hf O Lu O Eu O O O Lu Eu O Eu Lu O O Lu Lu Eu O O O O O O O Lu O Eu Eu O O", "tags": "101111111000101100001001001001001111110001001000101111111000110011000111211211111111222211121212121221211221222221112122212122121222112111211222111111111111111111111111111111", "positions_angstrom": [[8.341, 2.388, 14.122], [1.604, 3.578, 8.551], [8.983, 1.432, 9.866], [0.269, 3.044, 10.844], [9.042, 2.069, 12.661], [8.066, 9.567, 9.546], [2.966, 9.803, 13.328], [7.695, 0.983, 14.767], [4.639, 9.715, 11.071], [5.848, 6.997, 8.913], [1.526, 3.075, 7.018], [8.261, 9.441, 5.286], [9.87, 1.734, 11.256], [1.726, 1.472, 6.952], [8.782, 8.568, 11.884], [5.239, 6.836, 14.11], [8.939, 3.014, 5.932], [4.393, 4.19, 6.96], [9.164, 0.213, 7.409], [5.529, 4.785, 5.901], [4.513, 1.584, 10.007], [5.599, 0.946, 6.115], [9.341, 0.075, 5.792], [4.61, 7.82, 12.96], [7.541, 5.536, 7.471], [2.897, 3.779, 6.354], [5.05, 2.919, 12.269], [0.413, 10.182, 5.53], [8.28, 0.438, 8.73], [1.855, 7.28, 12.075], [4.138, 5.215, 8.192], [7.196, 8.347, 5.918], [1.338, 5.385, 10.416], [5.569, 10.205, 13.628], [0.064, 8.788, 10.028], [2.462, 9.747, 14.917], [1.519, 9.077, 9.302], [7.216, 3.49, 13.682], [1.435, 9.415, 7.77], [3.192, 10.084, 5.882], [8.231, 4.339, 5.229], [0.291, 0.507, 11.642], [5.116, 2.912, 7.655], [6.744, 0.899, 8.445], [8.461, 7.013, 9.637], [7.1, 5.345, 5.911], [7.702, 2.66, 6.956], [7.386, 6.855, 8.414], [2.473, 10.26, 9.902], [7.171, 6.848, 5.231], [1.502, 3.797, 10.148], [4.903, 5.72, 9.506], [4.503, 3.044, 10.75], [9.086, 3.154, 15.367], [4.096, 0.03, 9.722], [8.924, 8.451, 10.297], [4.495, 9.436, 12.698], [1.708, 10.411, 6.514], [7.702, 8.119, 7.448], [9.097, 1.572, 5.141], [5.652, 3.768, 13.515], [5.414, 5.376, 13.375], [4.488, 10.1, 8.111], [6.295, 1.896, 7.253], [2.261, 7.668, 9.436], [2.933, 3.434, 10.829], [5.653, 8.899, 5.936], [4.717, 10.113, 6.502], [10.487, 3.394, 6.443], [5.433, 4.275, 10.124], [2.326, 6.636, 10.673], [3.903, 6.239, 10.659], [4.859, 5.95, 24.859], [8.536, 6.218, 16.621], [5.376, 5.879, 19.359], [6.298, 9.454, 23.332], [0.176, 2.551, 19.321], [2.271, 4.477, 15.442], [5.782, 5.634, 17.257], [8.02, 0.737, 20.768], [2.865, 7.661, 20.828], [0.79, 2.369, 17.329], [6.636, 2.44, 21.212], [6.585, 5.951, 21.149], [2.417, 5.952, 24.808], [1.047, 2.453, 23.327], [10.11, 9.452, 24.859], [5.183, 0.703, 23.041], [9.499, 7.806, 19.122], [2.124, 0.908, 17.212], [6.708, 7.635, 19.121], [10.432, 7.703, 23.044], [5.395, 9.429, 19.363], [5.184, 7.702, 23.046], [0.172, 6.037, 14.696], [10.433, 4.203, 23.043], [0.164, 9.478, 19.482], [2.417, 2.453, 24.8], [3.974, 0.391, 18.985], [8.963, 4.201, 24.436], [6.3, 2.452, 23.337], [7.918, 4.165, 20.778], [10.11, 5.952, 24.859], [8.039, 7.707, 20.695], [9.128, 9.496, 20.946], [5.183, 4.201, 23.045], [2.459, 0.7, 22.845], [9.112, 5.855, 20.704], [1.048, 5.953, 23.333], [2.417, 9.456, 24.806], [3.711, 4.2, 24.433], [7.668, 2.455, 24.815], [7.711, 4.198, 22.852], [6.728, 0.588, 19.267], [2.75, 4.175, 20.708], [0.194, 6.034, 19.35], [7.711, 0.708, 22.852], [9.364, 0.627, 18.926], [7.71, 7.702, 22.851], [4.858, 9.452, 24.856], [3.711, 0.701, 24.431], [1.539, 7.738, 19.353], [6.297, 5.951, 23.335], [3.935, 9.379, 20.956], [3.712, 7.701, 24.434], [7.668, 9.456, 24.806], [6.593, 9.367, 21.135], [2.461, 4.204, 22.846], [1.349, 9.514, 21.18], [8.962, 7.702, 24.435], [10.111, 2.451, 24.856], [10.432, 0.702, 23.041], [1.336, 5.981, 21.17], [1.351, 4.258, 19.271], [4.858, 2.45, 24.859], [3.828, 2.436, 20.767], [6.719, 4.215, 19.188], [2.812, 0.667, 20.759], [7.668, 5.953, 24.808], [9.462, 4.18, 18.497], [9.133, 2.52, 20.699], [2.46, 7.702, 22.85], [1.048, 9.452, 23.331], [8.963, 0.702, 24.435], [6.021, 9.675, 17.307], [2.509, 7.906, 17.372], [3.762, 2.13, 17.005], [0.47, 9.108, 12.464], [0.906, 6.371, 17.355], [1.832, 8.24, 15.15], [6.586, 7.556, 14.644], [7.867, 0.4, 17.306], [7.657, 4.278, 17.091], [4.97, 3.201, 14.871], [5.266, 2.341, 19.056], [10.074, 7.696, 15.935], [9.86, 8.972, 14.209], [3.588, 9.877, 16.103], [7.826, 9.348, 14.018], [4.022, 4.286, 16.495], [5.246, 1.036, 15.638], [4.04, 4.352, 18.857], [1.308, 2.495, 21.169], [4.114, 6.568, 15.273], [1.432, 0.817, 19.266], [8.334, 9.068, 16.248], [4.142, 7.675, 18.886], [6.598, 2.185, 17.088], [6.869, 7.589, 16.832], [3.92, 5.923, 20.876], [0.282, 4.405, 16.215], [2.142, 6.218, 14.092], [1.081, 9.481, 17.534], [1.56, 0.531, 15.254]]}, "structure_after_r2SCAN": {"cell_angstrom": [10.5, 10.5, 30.0], "elements": "Si O O O O O O O O O Si O Si O O Si Si Si O O O O Si O O O O O Si O O Si O O O Si Si O O O O O O O O Si O Si O O Si Si Si O Si Si Si Si O O Si O O Si O O O Si O O Si O O O Hf Hf Hf O O Hf Hf O O O O Hf O O O Hf O O Hf O O O Hf O O Hf Hf Hf O Hf O O O O Hf O Hf O O O Hf Hf O O O O Hf O Hf O Hf O O O O Hf O O O O O O O Hf O O O O Hf Hf O Lu O Eu O O O Lu Eu O Eu Lu O O Lu Lu Eu O O O O O O O Lu O Eu Eu O O", "tags": "101111111000101100001001001001001111110001001000101111111000110011000111211211111111222211121212121221211221222221112122212122121222112111211222111111111111111111111111111111", "positions_angstrom": [[8.707, 2.179, 13.822], [1.604, 3.578, 8.551], [8.936, 1.567, 9.73], [0.27, 3.132, 10.807], [9.465, 1.597, 12.501], [8.239, 9.573, 9.563], [3.53, 9.753, 12.996], [8.158, 0.808, 14.591], [5.098, 9.59, 10.842], [5.848, 6.997, 8.913], [1.526, 3.075, 7.018], [8.261, 9.441, 5.286], [10.032, 1.684, 10.953], [1.726, 1.472, 6.952], [8.996, 8.592, 11.839], [5.716, 6.74, 13.944], [8.939, 3.014, 5.932], [4.393, 4.19, 6.96], [9.164, 0.213, 7.409], [5.529, 4.785, 5.901], [4.498, 1.5, 10.024], [5.599, 0.946, 6.115], [9.341, 0.075, 5.792], [5.049, 7.669, 12.757], [7.541, 5.536, 7.471], [2.897, 3.779, 6.354], [5.095, 2.887, 12.236], [0.413, 10.182, 5.53], [8.28, 0.438, 8.73], [2.084, 7.458, 11.805], [4.138, 5.215, 8.192], [7.196, 8.347, 5.918], [1.41, 5.391, 10.433], [6.137, 10.01, 13.359], [0.224, 8.536, 9.944], [2.975, 9.597, 14.539], [1.656, 8.886, 9.22], [7.588, 3.158, 13.099], [1.435, 9.415, 7.77], [3.192, 10.084, 5.882], [8.231, 4.339, 5.229], [0.574, 0.492, 10.856], [5.116, 2.912, 7.655], [6.744, 0.899, 8.445], [8.468, 7.002, 9.626], [7.1, 5.345, 5.911], [7.702, 2.66, 6.956], [7.386, 6.855, 8.414], [2.703, 9.882, 9.99], [7.171, 6.848, 5.231], [1.547, 3.815, 10.136], [4.966, 5.666, 9.486], [4.542, 2.981, 10.717], [9.468, 3.083, 14.931], [4.243, -0.086, 9.71], [9.083, 8.398, 10.264], [5.031, 9.286, 12.446], [1.708, 10.411, 6.514], [7.702, 8.119, 7.448], [9.097, 1.572, 5.141], [6.06, 3.645, 13.319], [5.876, 5.267, 13.225], [4.488, 10.1, 8.111], [6.295, 1.896, 7.253], [2.388, 7.452, 9.098], [2.976, 3.399, 10.79], [5.653, 8.899, 5.936], [4.717, 10.113, 6.502], [10.487, 3.394, 6.443], [5.488, 4.2, 10.067], [2.428, 6.63, 10.487], [3.974, 6.148, 10.663], [5.694, 5.792, 24.382], [9.211, 6.085, 16.235], [6.106, 5.753, 18.983], [7.132, 9.296, 22.856], [0.873, 2.404, 18.922], [2.855, 4.324, 15.026], [6.395, 5.512, 16.871], [8.843, 0.558, 20.329], [3.626, 7.525, 20.347], [1.156, 2.2, 16.861], [7.453, 2.274, 20.742], [7.387, 5.821, 20.711], [3.252, 5.794, 24.331], [1.882, 2.295, 22.85], [10.944, 9.294, 24.382], [6.018, 0.545, 22.564], [10.242, 7.638, 18.682], [2.489, 0.796, 16.677], [7.433, 7.478, 18.714], [11.267, 7.545, 22.568], [6.137, 9.277, 18.986], [6.019, 7.544, 22.569], [0.729, 5.966, 14.269], [11.268, 4.045, 22.566], [0.91, 9.305, 19.036], [3.252, 2.295, 24.324], [4.851, 0.311, 18.685], [9.798, 4.043, 23.959], [7.135, 2.294, 22.861], [8.778, 4.061, 20.29], [10.944, 5.794, 24.382], [8.808, 7.554, 20.26], [9.923, 9.319, 20.512], [6.018, 4.043, 22.568], [3.294, 0.542, 22.369], [9.917, 5.758, 20.339], [1.883, 5.795, 22.856], [3.252, 9.298, 24.329], [4.546, 4.042, 23.956], [8.503, 2.297, 24.338], [8.546, 4.04, 22.375], [7.547, 0.333, 18.857], [3.484, 4.029, 20.238], [0.945, 5.891, 18.935], [8.546, 0.55, 22.375], [10.118, 0.48, 18.528], [8.545, 7.544, 22.374], [5.693, 9.294, 24.38], [4.546, 0.543, 23.954], [2.282, 7.603, 18.883], [7.132, 5.793, 22.858], [4.7, 9.21, 20.532], [4.547, 7.543, 23.958], [8.503, 9.298, 24.329], [7.383, 9.194, 20.715], [3.296, 4.046, 22.37], [2.14, 9.371, 20.699], [9.797, 7.544, 23.958], [10.946, 2.293, 24.379], [11.267, 0.544, 22.564], [2.126, 5.816, 20.687], [2.081, 4.09, 18.767], [5.693, 2.292, 24.383], [4.538, 2.307, 20.447], [7.441, 4.146, 18.819], [3.569, 0.525, 20.285], [8.503, 5.795, 24.331], [10.087, 4.068, 18.291], [9.912, 2.348, 20.322], [3.295, 7.544, 22.374], [1.883, 9.294, 22.854], [9.798, 0.544, 23.959], [6.635, 9.546, 16.879], [3.211, 7.725, 16.879], [4.112, 1.964, 16.59], [0.974, 9.375, 12.271], [1.591, 6.232, 16.926], [2.368, 8.103, 14.718], [7.1, 7.425, 14.395], [8.553, 0.265, 16.926], [8.196, 4.138, 16.675], [5.678, 3.156, 14.805], [6.113, 2.209, 18.861], [10.708, 7.632, 15.602], [10.334, 8.929, 13.966], [4.033, 9.731, 15.774], [8.3, 9.201, 13.749], [4.49, 4.104, 16.258], [5.778, 0.798, 15.466], [4.761, 4.185, 18.502], [2.062, 2.336, 20.688], [4.585, 6.557, 15.117], [2.191, 0.672, 18.758], [8.974, 8.904, 16.01], [4.858, 7.544, 18.449], [7.223, 2.01, 16.823], [7.553, 7.44, 16.516], [4.678, 5.788, 20.454], [0.804, 4.328, 15.763], [2.715, 6.105, 13.648], [1.637, 9.283, 17.049], [1.985, 0.348, 14.722]]}, "run_times": ["melt and quench of 2 cells with the learned potential PET-MAD, 64 runs (174 atoms): 2,977 to 5,186 s each on 4 vCPUs (AMD EPYC, Intel Xeon).", "r²SCAN relaxation in VASP, 128 runs (174 atoms): 2,202 to 7,858 s each on 16 vCPUs (AMD EPYC, Intel Xeon).", "HSE06 single point in VASP, 4 runs (174 atoms): 1,638 to 2,605 s each on 16 vCPUs (AMD EPYC, Intel Xeon)."]}